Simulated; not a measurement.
{"step": "Ru(dmbd)(CO)3* + O* → Ru(CH3C(CH)C(CH2)CH3)(CO)3* + OH*", "covered_by": "O*, 8 in the cell, or 5.0 a nm²", "abbreviations": {"dmbd": "2,3-dimethylbutadiene, C6H10"}, "face": "Ru(0001)", "about": "Part of a network of reactions for the thermal atomic layer deposition of Ru on itself. The slab was cut from the crystal at rev-vdW-DF2's lattice (a = 2.711, c = 4.276 Å), and is 6.4 Å thick, with its lowest 50% of atoms held. In rev-vdW-DF2's tests of this slab with Cl, CO and an adatom, a finer k-mesh than the energies' moved an energy of adsorption by up to 0.01 eV (0.5%), a wider cell (where the site was the same) by 0.01 eV (0.6%), and more held layers by 0.07 eV (3.3%), where the percentages are of those energies' mean size.", "method": "Plane-wave PAW DFT in our DFT code. rev-vdW-DF2 made the structures and vibrations, from starts that learned potentials proposed, and r²SCAN+rVV10, optB88-vdW and RPBE are single points on those structures. optB88-vdW is close kin to rev-vdW-DF2, so their agreement shows little. RPBE has no dispersion, so it binds large fragments too weakly, to the slab and to each other. A star marks what is adsorbed. Energies are electronic, with no zero-point energy unless they say so. PET-MAD ran with D3 dispersion. The slab is Ru100, with its lowest 50 atoms held, in a cell of 1.59 nm² by 25 Å, with a dipole correction. Its k-mesh is 2×2 shifted for structures and 3×3 shifted for energies, which are extrapolated from a Gaussian smearing of 0.2 eV. Each energy had a search for lower electronic states. rev-vdW-DF2's also tested for a magnet, and the other methods have spin only where it found one. In a bond or a structure the slab's atoms are marked (s) and the layer's (l), and z is from the slab's highest atom under the layer alone. Atoms count as bonded within 1.22 times the sum of their covalent radii plus 0.1 Å, and hollows of different stacking aren't told apart. Wavenumbers are with the slab held still, so by the reduced mass the stretch of a bond to one of its atoms is too low, by up to about half where that atom is much the lighter. The layer is held still too, so the stretch of a heavy atom's bond to one of its light atoms can be several times too low. The layer's copies are spectators, and whatever the equation names is added to them. Every structure has that same count, which stay whole on the slab but are arranged anew, and its energy is taken against the layer alone, as its own search arranged it, which needn't be the lowest way. What is added can squeeze the spectators into the rest of a small cell, which can cost more than on a wide face at this coverage. Only a metal atom that is added, bare or in a complex, may bond to spectators, and not if one of its ligands is their like. Any other bond to one counts as another species, and so as another step. Whether such a layer would form, or last at a process's temperature, isn't tested here. Each reactant and product is at its lowest found, in a cell of its own with the whole layer. But Ru(dmbd)(CO)3* was sought by landing the free molecule, so a lower form may lie behind a barrier. A path may pass through such a form, and the values still count from the given one.", "the_layer_alone_in_rev-vdW-DF2": {"copies_by_their_bonds": {"O to 3 Ru": 8}}, "search": "The learned potential PET-MAD began 18 scans and 40 guesses with the bonds half made, tried tops in 112 further arrangements of the spectators, and refined the lowest. DFT tried 3 of its lowest paths, and a lower one may exist. Moves between sites, of the spectators too, are taken to be faster than the step.", "known_errors": ["Against 15 barriers of small molecules on Ru, Rh, Ir and NiAl, derived from measurements (three are those of functionals that match molecular beams, one of them RPBE), the mean absolute error was 0.41 eV (46% of the mean size) in rev-vdW-DF2, 0.50 (55%) in r²SCAN+rVV10, 0.35 (39%) in optB88-vdW and 0.16 (18%) in RPBE. On average rev-vdW-DF2 put the 7 from the gas 0.56 eV (77%) too low, the 5 splittings on the surface 0.29 eV (31%) too low and the 3 recombinations 0.28 eV (22%) too high. In rev-vdW-DF2, 29 differences between them of over 0.2 eV (0.87 on average) were 58% off, and 86% had the right sign. So rev-vdW-DF2 missed our pass mark (0.2 eV and 25%, with differences under 50% off and 85% right in sign). RPBE met it. Trends between faces are barely tested. No measured case had a halogen, a precursor or a large ligand, or was on Mo or a silicide.", "In all 26 whole reactions that were checked against tabulated enthalpies (of metal halides, carbonyls and RuO₄), all four methods put the way from the gaseous precursor to the film too far uphill, by a mean 1.6 to 1.9 eV a molecule (47% to 57% of the mean size). Their spread doesn't show this error, and how it's shared among the steps is unknown.", "That check is of clean faces. Among spectators only two values were checked, water's binding among O on Ru and CO's barrier to burning among O on Rh (with 0.44 of a layer, against the measured 0.5), and the mean absolute error was 0.18 eV (20% of the mean size) in rev-vdW-DF2, 0.33 (37%) in r²SCAN+rVV10, 0.18 (21%) in optB88-vdW and 0.27 (30%) in RPBE. These are too few for a pass.", "A lower arrangement may exist. A fragment that is no step's reactant has seldom had such a start.", "Of 161 random states and tops on covered faces, a search twice as long from another seed found one lower by over 0.1 eV for 29 (18%), by 1.12 eV at most, and only a higher one for 25. It found one for 1 of the 2 that had none.", "In 14 random cases with no spin in the narrower cells, VASP's r²SCAN+rVV10 gave the saddles' heights over their two ends within 0.008 eV of this program's on average (1.0% of their mean size), and 0.04 eV at worst."], "outcome": "The top is a saddle that was converged on DFT's forces, with a negative curvature along its mode. DFT relaxations from its two sides gave the structures before and after it. Those could stop at 0.05 eV/Å, so either may be a shelf and no true minimum.", "top_above_the_reactants_eV": {"covered": {"rev-vdW-DF2": 1.5, "r²SCAN+rVV10": 1.58, "optB88-vdW": 1.4, "RPBE": 1.48, "range": "0.18 eV, 12% of their mean size (0.18 eV without RPBE)"}, "clean": {"rev-vdW-DF2": 1.93, "r²SCAN+rVV10": 2.11, "optB88-vdW": 1.98, "RPBE": 1.68}}, "rise_of_the_top_from_the_clean_face_eV": {"rev-vdW-DF2": 0.86, "r²SCAN+rVV10": 0.95, "optB88-vdW": 0.87, "RPBE": 1.07, "range": "0.21 eV, 22% of their mean size (0.09 eV without RPBE)", "signs": "agree"}, "rates": {"about": "By transition-state theory, at kT/h over the highest in free energy of the top and the two sides, with no tunnelling, diffusion or count of equivalent paths. Where two fragments meet, a constant is per site, and is to be multiplied by both coverages. The adsorbate's atoms vibrate harmonically on a rigid slab, with imaginary modes and those under 50 cm⁻¹ raised to that, which understates the entropy of what is loosely bound. They leave out the layer's own vibrations and the entropy of its arrangements. The products apart have no energy here, so no rise to them is counted.", "°C": [200, 300, 400], "forward": {"rev-vdW-DF2_zero_point_change_to_the_top_eV": -0.15, "rev-vdW-DF2_prefactor_over_the_top_at_300_°C_per_s": "2.8e+13", "log10_rate_constant_per_s": {"rev-vdW-DF2": [-1.0, 1.6, 3.4], "r²SCAN+rVV10": [-1.9, 0.9, 2.8], "optB88-vdW": [0.1, 2.5, 4.2], "RPBE": [-0.8, 1.7, 3.5], "range": [2.0, 1.6, 1.4], "range_without_RPBE": [2.0, 1.6, 1.4]}}}, "in_rev-vdW-DF2": {"apart": {"Ru(dmbd)(CO)3*": "Ru to 3 Ru; C to 3 Ru (×3); O to 1 Ru (×3)", "O*": "O to 3 Ru"}, "along_the_path": {"before": {"eV_against_the_top_on_the_structures_mesh": -1.03, "parting_C2–H4_Å": 1.1, "forming_H4–O24_Å": 2.15, "bonded": "Ru to 3 Ru; C to 1 Ru (×2); C to 3 Ru; O to 1 Ru (×2); O to 3 Ru"}, "top": {"eV_against_the_top_on_the_structures_mesh": 0.0, "parting_C2–H4_Å": 1.37, "forming_H4–O24_Å": 1.28, "bonded": "Ru to 3 Ru; C to 1 Ru (×2); C to 3 Ru; O to 1 Ru (×2); O to 2 Ru"}, "after": {"eV_against_the_top_on_the_structures_mesh": -0.63, "parting_C2–H4_Å": 2.31, "forming_H4–O24_Å": 0.98, "bonded": "Ru to 3 Ru; C to 1 Ru (×2); C to 3 Ru; O to 1 Ru (×2); O to 2 Ru"}}, "at_the_top": {"bonds_to_the_slab_Å": {"Ru1–Ru(s)": [2.67, 2.84, 3.06], "C2–Ru(s)": [2.21], "C18–Ru(s)": [2.09, 2.09, 2.34], "O19–Ru(s)": [2.21], "C22–Ru(s)": [1.99], "O23–Ru(s)": [2.39], "O24–Ru(s)": [2.02, 2.08]}, "own_bonds_Å": {"C2–H4": 1.37, "Ru1–C5": 2.32, "C2–C5": 1.44, "C5–C6": 1.5, "Ru1–C10": 2.2, "C5–C10": 1.45, "Ru1–C11": 2.17, "C10–C11": 1.43, "C10–C14": 1.5, "Ru1–C18": 2.15, "C18–O19": 1.25, "Ru1–C20": 1.87, "C20–O21": 1.15, "Ru1–C22": 2.08, "C22–O23": 1.21}, "bader_charge_e": -1.27, "bader_charges_e": {"Ru1": 0.7, "C2": -0.4, "C5": -0.06, "C6": 0.02, "C10": -0.07, "C11": -0.13, "C14": 0.04, "C18": 0.43, "O19": -1.05, "C20": 0.97, "O21": -1.08, "C22": 0.62, "O23": -1.1, "O24": -0.88}, "work_function_eV": {"the_layer_alone": 5.69, "with_it": 4.97}, "wavenumbers_cm-1": "1435i 53 63 65 85 114 120 124 137 155 172 188 200 203 214 238 262 291 307 310 341 352 378 387 405 414 450 454 467 486 489 493 504 525 542 569 598 735 772 800 894 938 961 980 1000 1017 1074 1089 1202 1246 1277 1332 1358 1368 1374 1413 1416 1430 1442 1449 1466 1597 1999 2937 2942 3008 3011 3011 3038 3043 3055 3116", "to_the_nearest_spectators_Å": ["H8–O(l) 2.33", "C18–O(l) 2.81", "C18–O(l) 2.81"], "structure_Å": "Ru1 0.00 0.00 2.33; C2 0.48 2.51 2.14; H3 1.56 2.40 2.34; H4 0.25 3.84 1.90; C5 -0.34 2.10 3.25; C6 -1.65 2.79 3.51; H7 -1.50 3.50 4.35; H8 -1.98 3.37 2.64; H9 -2.46 2.11 3.80; C10 0.17 1.15 4.20; C11 1.41 0.49 3.92; H12 2.23 0.99 3.41; H13 1.72 -0.31 4.60; C14 -0.59 0.83 5.46; H15 -0.24 -0.11 5.91; H16 -0.42 1.64 6.20; H17 -1.68 0.76 5.30; C18 1.57 -1.21 1.49; O19 2.53 -1.79 2.03; C20 -0.56 -1.51 3.27; O21 -0.90 -2.43 3.89; C22 -1.98 0.19 1.71; O23 -3.10 0.22 2.17; O24 0.18 5.05 1.52; Ru(s) 0.27 -2.06 0.08; Ru(s) -1.12 0.22 -0.08; Ru(s) 1.63 0.28 0.03; Ru(s) 0.22 2.57 -0.06; Ru(s) 3.02 -2.11 -0.10; Ru(s) -3.78 0.24 -0.12; Ru(s) 1.56 4.90 -0.02; Ru(s) -1.01 4.91 -0.11; O(l) -3.74 3.42 1.13; O(l) 0.40 -3.75 1.20; O(l) 3.11 1.11 1.17"}}, "notes": ["Some of the clean face's values are from a cell of another width."], "doubts": ["Some of these results are doubtful; see the notes after them."], "notes_on_the_results": {"doubts": ["Ru(dmbd)(CO)3* on the clean face has a ligand that touches its Ru only by another atom than the usual C, which is 2.70 Å away.", "In rev-vdW-DF2 1 of 4 starts of Ru(dmbd)(CO)3* on the clean face didn't stay as they were. The lowest of those became Ru(dmbd)(CO)2* + CO*, 0.15 eV above the given state, which may be short-lived."]}, "run_times": ["a search for a fragment's layers with the learned potential PET-MAD (137 atoms): 3,325 s on 16 vCPUs (AMD EPYC).", "anneals by molecular dynamics, and relaxations with a learned potential, and not DFT (108 atoms): 91 s on one shared H100.", "relaxations with a learned potential, and not DFT (108 atoms): 1 s on one shared H100.", "rev-vdW-DF2 relaxation of a slab in our DFT code, 4 runs (108 atoms): 76 to 169 s each on 16 vCPUs (AMD EPYC).", "rev-vdW-DF2 single point on a slab in our DFT code, with a search for lower electronic states, 4 runs (108 to 132 atoms): 48 to 777 s each on 16 vCPUs (AMD EPYC).", "a search for a fragment's poses with the learned potential PET-MAD (123 atoms): 978 s on 16 vCPUs (AMD EPYC).", "a search for a step's saddles with the learned potential PET-MAD, 2 runs (124 to 132 atoms): 827 to 1,962 s each on 16 vCPUs (AMD EPYC).", "a search for a fragment's poses among spectators with the learned potential PET-MAD (131 atoms): 1,073 s on 16 vCPUs (AMD EPYC).", "rev-vdW-DF2 search for a saddle and its ends in our DFT code, with the learned potential PET-MAD choosing the steps (132 atoms): 1,545 s on 16 vCPUs (AMD EPYC).", "r²SCAN+rVV10 single point on a slab in our DFT code, with a search for lower electronic states, 2 runs (108 to 132 atoms): 333 to 403 s each on 16 vCPUs (AMD EPYC).", "optB88-vdW single point on a slab in our DFT code, with a search for lower electronic states, 2 runs (108 to 132 atoms): 111 to 117 s each on 16 vCPUs (AMD EPYC).", "RPBE single point on a slab in our DFT code, with a search for lower electronic states, 2 runs (108 to 132 atoms): 74 to 109 s each on 16 vCPUs (AMD EPYC).", "rev-vdW-DF2 force constants of an adsorbate by finite differences in our DFT code, 4 runs (132 atoms): 1,165 to 1,435 s each on 16 vCPUs (AMD EPYC)."]}